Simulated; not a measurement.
{"material": "amorphous Si₀.₆Al₀.₄O₁.₈ on 4H-SiC", "family": "amorphous insulators on GaN and silicon carbide", "design": {"channel": "4H-SiC", "host": "Si", "guest": "Al", "share": 0.4, "nitrogen": 0}, "what": "one periodic stack of amorphous Si₀.₆Al₀.₄O₁.₈ and 4H-SiC(0001), with two interfaces", "formula": "Al16C120H24O84Si144", "method": "Quenched from the melt with the learned potential PET-MAD, and partly relaxed in r²SCAN with the channel's inner planes held. The barriers use this stack's line-up, HSE06 edges for the channel, and dielectric-dependent PBE0 edges for the vibrating glass. The channel is two mirrored halves, whose backs are capped with hydrogen and face each other across a gap.", "check_against_measurements": {"summary": "Barriers for holes were compared with 18 photoemission values from three groups, mostly of simple oxides on GaN. A change of insulator within one group's values was 0.63 eV off, against 1.03 eV for predicting no change, but among the metal oxides alone it was hardly better than predicting no change. Barriers for electrons failed the same check (1.6 eV off, no better than no change), and oxynitrides, the interface's own dipole and the other properties are unchecked.", "properties": {"barrier for holes": {"bar": "missed, with an error in a change of 0.63 eV, where 0.5 was allowed and predicting no change gives 1.03", "least_change_taken_as_resolved": "0.65 eV"}}, "failed": {"barrier for electrons": "an error in a change of 1.63 eV, against a bar of 0.50 and 1.60 for predicting no change"}}, "known_limit": "Against 12 measured cases on GaN and SiC, ten of this method's conduction edges were within about 0.8 eV, as often high as low. MgO's was about 3 eV too low, and that of an oxide of Al and Ti 1.5 eV too high. So a change in the barrier for electrons between insulators was no better than predicting none.", "caveats": ["By our own rule, a cell is partly crystallised if its cations' strongest Bragg peak is over half a perfect crystal's. Glassy ones have 0.15 to 0.4 of it, and some lie between.", "The hybrid's gaps of these glasses can miss those of real films by about 2 eV either way. Silica's is 9.9 eV against a measured 8.9 (Afanas'ev and Stesmans, 2000), and MgO's barriers on GaN are 2.3 eV for holes and 0.1 for electrons, against a measured 1.2 and 2.8 (Supardan and colleagues, 2019)."], "against_photoemission": "This very pair wasn't compared. In the check's SiO₂ on 4H-SiC, the insulator's conduction edge over the channel's valence edge is 0.13 eV above one group's measured value, and the barrier for holes is 0.88 eV above one group's measured value. This design may miss by another amount.", "quench_ps": 13.8, "partly_crystallised": false, "strongest_bragg_peak_of_the_cations": 0.205, "barriers_ev": {"electrons": 2.504, "holes": 3.066}, "r2scan_gap_at_one_k_point_ev": 3.088, "largest_force_left_ev_angstrom": 0.116, "structure_from_learned_potential": {"lattice_angstrom": [[9.228, 5.328, 0.0], [-9.228, 5.328, 0.0], [0.0, 0.0, 46.251]], "sites_fractional": [["Si", 0.0019, 0.5013, 0.5908], ["Si", 0.1612, 0.8313, 0.5919], ["Si", 0.0017, 0.0047, 0.5922], ["Si", 0.1686, 0.3338, 0.591], ["Si", 0.3312, 0.679, 0.5944], ["Si", 0.3339, 0.169, 0.5938], ["Si", 0.498, 0.503, 0.593], ["Si", 0.6698, 0.8363, 0.5918], ["Si", 0.5102, 0.007, 0.5925], ["Si", 0.676, 0.345, 0.5938], ["Si", 0.8341, 0.6689, 0.5916], ["Si", 0.8377, 0.1687, 0.5929], ["C", 0.1663, 0.6693, 0.5779], ["C", 0.3356, 0.0011, 0.5808], ["C", 0.169, 0.168, 0.5782], ["C", 0.3325, 0.5071, 0.5804], ["C", 0.5018, 0.8362, 0.5792], ["C", 0.5025, 0.3361, 0.5805], ["C", 0.6659, 0.6672, 0.5789], ["C", 0.8359, 0.0039, 0.5784], ["C", 0.6742, 0.176, 0.5797], ["C", 0.8373, 0.5052, 0.5778], ["C", 0.9992, 0.8379, 0.5789], ["C", 0.0016, 0.3332, 0.5782], ["Si", 0.1669, 0.6671, 0.5377], ["Si", 0.3339, 0.0002, 0.5388], ["Si", 0.1669, 0.1666, 0.5378], ["Si", 0.3332, 0.502, 0.5386], ["Si", 0.4997, 0.8333, 0.5383], ["Si", 0.5006, 0.3337, 0.5388], ["Si", 0.6661, 0.6663, 0.5381], ["Si", 0.8339, 0.001, 0.5378], ["Si", 0.6684, 0.1688, 0.5384], ["Si", 0.8336, 0.5006, 0.5376], ["Si", 0.9997, 0.8341, 0.5379], ["Si", 0.9998, 0.3326, 0.5377], ["C", 0.1667, 0.5, 0.5246], ["C", 0.3333, 0.8333, 0.5246], ["C", 0.1667, 1.0, 0.5246], ["C", 0.3333, 0.3333, 0.5246], ["C", 0.5, 0.6667, 0.5246], ["C", 0.5, 0.1667, 0.5246], ["C", 0.6667, 0.5, 0.5246], ["C", 0.8333, 0.8333, 0.5246], ["C", 0.6667, 1.0, 0.5246], ["C", 0.8333, 0.3333, 0.5246], ["C", 0.0, 0.6667, 0.5246], ["C", 0.0, 0.1667, 0.5246], ["Si", 0.1667, 0.5, 0.4836], ["Si", 0.3333, 0.8333, 0.4836], ["Si", 0.1667, 1.0, 0.4836], ["Si", 0.3333, 0.3333, 0.4836], ["Si", 0.5, 0.6667, 0.4836], ["Si", 0.5, 0.1667, 0.4836], ["Si", 0.6667, 0.5, 0.4836], ["Si", 0.8333, 0.8333, 0.4836], ["Si", 0.6667, 1.0, 0.4836], ["Si", 0.8333, 0.3333, 0.4836], ["Si", 0.0, 0.6667, 0.4836], ["Si", 0.0, 0.1667, 0.4836], ["C", 0.1667, 0.6667, 0.47], ["C", 0.3333, 0.0, 0.47], ["C", 0.1667, 0.1667, 0.47], ["C", 0.3333, 0.5, 0.47], ["C", 0.5, 0.8333, 0.47], ["C", 0.5, 0.3333, 0.47], ["C", 0.6667, 0.6667, 0.47], ["C", 0.8333, 0.0, 0.47], ["C", 0.6667, 0.1667, 0.47], ["C", 0.8333, 0.5, 0.47], ["C", 0.0, 0.8333, 0.47], ["C", 0.0, 0.3333, 0.47], ["Si", 0.1667, 0.6667, 0.4292], ["Si", 0.3333, 0.0, 0.4292], ["Si", 0.1667, 0.1667, 0.4292], ["Si", 0.3333, 0.5, 0.4292], ["Si", 0.5, 0.8333, 0.4292], ["Si", 0.5, 0.3333, 0.4292], ["Si", 0.6667, 0.6667, 0.4292], ["Si", 0.8333, 0.0, 0.4292], ["Si", 0.6667, 0.1667, 0.4292], ["Si", 0.8333, 0.5, 0.4292], ["Si", 0.0, 0.8333, 0.4292], ["Si", 0.0, 0.3333, 0.4292], ["C", 1.0, 0.5, 0.4157], ["C", 0.1667, 0.8333, 0.4157], ["C", 0.0, 0.0, 0.4157], ["C", 0.1667, 0.3333, 0.4157], ["C", 0.3333, 0.6667, 0.4157], ["C", 0.3333, 0.1667, 0.4157], ["C", 0.5, 0.5, 0.4157], ["C", 0.6667, 0.8333, 0.4157], ["C", 0.5, 1.0, 0.4157], ["C", 0.6667, 0.3333, 0.4157], ["C", 0.8333, 0.6667, 0.4157], ["C", 0.8333, 0.1667, 0.4157], ["Si", 1.0, 0.5, 0.3748], ["Si", 0.1667, 0.8333, 0.3748], ["Si", 0.0, 0.0, 0.3748], ["Si", 0.1667, 0.3333, 0.3748], ["Si", 0.3333, 0.6667, 0.3748], ["Si", 0.3333, 0.1667, 0.3748], ["Si", 0.5, 0.5, 0.3748], ["Si", 0.6667, 0.8333, 0.3748], ["Si", 0.5, 1.0, 0.3748], ["Si", 0.6667, 0.3333, 0.3748], ["Si", 0.8333, 0.6667, 0.3748], ["Si", 0.8333, 0.1667, 0.3748], ["C", 0.1667, 0.6667, 0.3611], ["C", 0.3333, 0.0, 0.3611], ["C", 0.1667, 0.1667, 0.3611], ["C", 0.3333, 0.5, 0.3611], ["C", 0.5, 0.8333, 0.3611], ["C", 0.5, 0.3333, 0.3611], ["C", 0.6667, 0.6667, 0.3611], ["C", 0.8333, 0.0, 0.3611], ["C", 0.6667, 0.1667, 0.3611], ["C", 0.8333, 0.5, 0.3611], ["C", 0.0, 0.8333, 0.3611], ["C", 0.0, 0.3333, 0.3611], ["H", 0.1667, 0.6667, 0.338], ["H", 0.3333, 0.0, 0.338], ["H", 0.1667, 0.1667, 0.338], ["H", 0.3333, 0.5, 0.338], ["H", 0.5, 0.8333, 0.338], ["H", 0.5, 0.3333, 0.338], ["H", 0.6667, 0.6667, 0.338], ["H", 0.8333, 0.0, 0.338], ["H", 0.6667, 0.1667, 0.338], ["H", 0.8333, 0.5, 0.338], ["H", 0.0, 0.8333, 0.338], ["H", 0.0, 0.3333, 0.338], ["Si", 0.9999, 0.5032, 0.9999], ["Si", 0.1684, 0.8363, 0.0005], ["Si", 0.9952, 0.9998, 0.9993], ["Si", 0.1699, 0.333, 0.999], ["Si", 0.323, 0.6615, 0.9981], ["Si", 0.3341, 0.1667, 0.0016], ["Si", 0.5012, 0.5051, 0.9995], ["Si", 0.66, 0.8355, 0.001], ["Si", 0.4957, 0.9982, 0.0025], ["Si", 0.6705, 0.3351, 0.9989], ["Si", 0.829, 0.6663, 0.9999], ["Si", 0.8269, 0.1615, 0.9995], ["C", 0.1635, 0.6678, 0.0139], ["C", 0.3324, 0.0003, 0.0154], ["C", 0.1652, 0.1654, 0.0133], ["C", 0.3332, 0.5006, 0.013], ["C", 0.4915, 0.8297, 0.0139], ["C", 0.5023, 0.337, 0.0125], ["C", 0.6661, 0.67, 0.0136], ["C", 0.8303, 0.9998, 0.0143], ["C", 0.6642, 0.1659, 0.0135], ["C", 0.8331, 0.5022, 0.0136], ["C", 0.998, 0.833, 0.0121], ["C", 0.9983, 0.3321, 0.0115], ["Si", 0.1663, 0.667, 0.0544], ["Si", 0.3332, 0.9997, 0.0554], ["Si", 0.1662, 0.1666, 0.0543], ["Si", 0.3334, 0.5002, 0.054], ["Si", 0.4979, 0.8322, 0.0546], ["Si", 0.5007, 0.3345, 0.054], ["Si", 0.6667, 0.6672, 0.0545], ["Si", 0.833, 0.0002, 0.0546], ["Si", 0.6665, 0.1667, 0.0545], ["Si", 0.8334, 0.5007, 0.0544], ["Si", 0.9994, 0.833, 0.054], ["Si", 0.9998, 0.3329, 0.0537], ["C", 0.1667, 0.5, 0.0679], ["C", 0.3333, 0.8333, 0.0679], ["C", 0.1667, 1.0, 0.0679], ["C", 0.3333, 0.3333, 0.0679], ["C", 0.5, 0.6667, 0.0679], ["C", 0.5, 0.1667, 0.0679], ["C", 0.6667, 0.5, 0.0679], ["C", 0.8333, 0.8333, 0.0679], ["C", 0.6667, 1.0, 0.0679], ["C", 0.8333, 0.3333, 0.0679], ["C", 0.0, 0.6667, 0.0679], ["C", 0.0, 0.1667, 0.0679], ["Si", 0.1667, 0.5, 0.1089], ["Si", 0.3333, 0.8333, 0.1089], ["Si", 0.1667, 1.0, 0.1089], ["Si", 0.3333, 0.3333, 0.1089], ["Si", 0.5, 0.6667, 0.1089], ["Si", 0.5, 0.1667, 0.1089], ["Si", 0.6667, 0.5, 0.1089], ["Si", 0.8333, 0.8333, 0.1089], ["Si", 0.6667, 1.0, 0.1089], ["Si", 0.8333, 0.3333, 0.1089], ["Si", 0.0, 0.6667, 0.1089], ["Si", 0.0, 0.1667, 0.1089], ["C", 0.1667, 0.6667, 0.1225], ["C", 0.3333, 0.0, 0.1225], ["C", 0.1667, 0.1667, 0.1225], ["C", 0.3333, 0.5, 0.1225], ["C", 0.5, 0.8333, 0.1225], ["C", 0.5, 0.3333, 0.1225], ["C", 0.6667, 0.6667, 0.1225], ["C", 0.8333, 0.0, 0.1225], ["C", 0.6667, 0.1667, 0.1225], ["C", 0.8333, 0.5, 0.1225], ["C", 0.0, 0.8333, 0.1225], ["C", 0.0, 0.3333, 0.1225], ["Si", 0.1667, 0.6667, 0.1633], ["Si", 0.3333, 0.0, 0.1633], ["Si", 0.1667, 0.1667, 0.1633], ["Si", 0.3333, 0.5, 0.1633], ["Si", 0.5, 0.8333, 0.1633], ["Si", 0.5, 0.3333, 0.1633], ["Si", 0.6667, 0.6667, 0.1633], ["Si", 0.8333, 0.0, 0.1633], ["Si", 0.6667, 0.1667, 0.1633], ["Si", 0.8333, 0.5, 0.1633], ["Si", 0.0, 0.8333, 0.1633], ["Si", 0.0, 0.3333, 0.1633], ["C", 1.0, 0.5, 0.1768], ["C", 0.1667, 0.8333, 0.1768], ["C", 0.0, 0.0, 0.1768], ["C", 0.1667, 0.3333, 0.1768], ["C", 0.3333, 0.6667, 0.1768], ["C", 0.3333, 0.1667, 0.1768], ["C", 0.5, 0.5, 0.1768], ["C", 0.6667, 0.8333, 0.1768], ["C", 0.5, 1.0, 0.1768], ["C", 0.6667, 0.3333, 0.1768], ["C", 0.8333, 0.6667, 0.1768], ["C", 0.8333, 0.1667, 0.1768], ["Si", 1.0, 0.5, 0.2178], ["Si", 0.1667, 0.8333, 0.2178], ["Si", 0.0, 0.0, 0.2178], ["Si", 0.1667, 0.3333, 0.2178], ["Si", 0.3333, 0.6667, 0.2178], ["Si", 0.3333, 0.1667, 0.2178], ["Si", 0.5, 0.5, 0.2178], ["Si", 0.6667, 0.8333, 0.2178], ["Si", 0.5, 1.0, 0.2178], ["Si", 0.6667, 0.3333, 0.2178], ["Si", 0.8333, 0.6667, 0.2178], ["Si", 0.8333, 0.1667, 0.2178], ["C", 0.1667, 0.6667, 0.2314], ["C", 0.3333, 0.0, 0.2314], ["C", 0.1667, 0.1667, 0.2314], ["C", 0.3333, 0.5, 0.2314], ["C", 0.5, 0.8333, 0.2314], ["C", 0.5, 0.3333, 0.2314], ["C", 0.6667, 0.6667, 0.2314], ["C", 0.8333, 0.0, 0.2314], ["C", 0.6667, 0.1667, 0.2314], ["C", 0.8333, 0.5, 0.2314], ["C", 0.0, 0.8333, 0.2314], ["C", 0.0, 0.3333, 0.2314], ["H", 0.1667, 0.6667, 0.2545], ["H", 0.3333, 0.0, 0.2545], ["H", 0.1667, 0.1667, 0.2545], ["H", 0.3333, 0.5, 0.2545], ["H", 0.5, 0.8333, 0.2545], ["H", 0.5, 0.3333, 0.2545], ["H", 0.6667, 0.6667, 0.2545], ["H", 0.8333, 0.0, 0.2545], ["H", 0.6667, 0.1667, 0.2545], ["H", 0.8333, 0.5, 0.2545], ["H", 0.0, 0.8333, 0.2545], ["H", 0.0, 0.3333, 0.2545], ["O", 0.133, 0.8026, 0.6266], ["Si", 0.2442, 0.79, 0.6489], ["O", 0.6803, 0.495, 0.922], ["O", 0.6003, 0.4441, 0.7803], ["O", 0.8022, 0.1317, 0.9638], ["O", 0.3932, 0.3642, 0.8179], ["Al", 0.0147, 0.347, 0.6427], ["O", 0.2264, 0.4744, 0.915], ["O", 0.1218, 0.8734, 0.8319], ["O", 0.9815, 0.0006, 0.9646], ["Al", 0.672, 0.8047, 0.8313], ["Si", 0.6195, 0.4598, 0.8854], ["O", 0.2909, 0.6426, 0.9642], ["O", 0.1608, 0.3487, 0.7965], ["O", 0.4478, 0.5808, 0.7799], ["Al", 0.6233, 0.1873, 0.7123], ["Al", 0.8308, 0.9846, 0.6463], ["O", 0.5525, 0.0236, 0.6262], ["Al", 0.6216, 0.9683, 0.9452], ["O", 0.5346, 0.2822, 0.717], ["Si", 0.1831, 0.9175, 0.8685], ["O", 0.3919, 0.3859, 0.6813], ["O", 0.3642, 0.041, 0.9185], ["O", 0.3189, 0.7126, 0.6294], ["O", 0.3191, 0.2909, 0.9172], ["O", 0.0009, 0.4839, 0.6256], ["O", 0.1541, 0.3148, 0.627], ["O", 0.8714, 0.8677, 0.8168], ["O", 0.0611, 0.2716, 0.7297], ["O", 0.0472, 0.0133, 0.7315], ["Si", 0.2194, 0.2996, 0.8237], ["O", 0.794, 0.5003, 0.7407], ["O", 0.3131, 0.1715, 0.6285], ["O", 0.7773, 0.9231, 0.6811], ["O", 0.0164, 0.7653, 0.7198], ["O", 0.5203, 0.6668, 0.6731], ["O", 0.2363, 0.7364, 0.9147], ["Si", 0.4415, 0.3559, 0.7133], ["O", 0.3719, 0.6705, 0.8718], ["Al", 0.9142, 0.0811, 0.9416], ["Al", 0.8126, 0.6914, 0.7991], ["O", 0.1119, 0.1473, 0.6816], ["O", 0.5351, 0.037, 0.7344], ["O", 0.0616, 0.9029, 0.7785], ["Al", 0.4401, 0.6593, 0.7472], ["O", 0.4855, 0.9969, 0.9646], ["Si", 0.4068, 0.953, 0.7555], ["O", 0.0906, 0.3966, 0.6751], ["O", 0.2593, 0.5232, 0.7372], ["O", 0.6568, 0.5218, 0.6697], ["Si", 0.0248, 0.6531, 0.6972], ["Si", 0.5077, 0.4993, 0.7994], ["O", 0.9987, 0.5148, 0.9642], ["Al", 0.9528, 0.6172, 0.882], ["Si", 0.3527, 0.7874, 0.8898], ["Si", 0.0837, 0.691, 0.8238], ["O", 0.3432, 0.1477, 0.9669], ["O", 0.3943, 0.7896, 0.764], ["Al", 0.1288, 0.4418, 0.7094], ["O", 0.6997, 0.3439, 0.9645], ["Al", 0.1713, 0.1719, 0.6465], ["O", 0.799, 0.2702, 0.7244], ["O", 0.5394, 0.8353, 0.8159], ["Al", 0.1245, 0.3897, 0.7638], ["Si", 0.336, 0.0071, 0.9513], ["O", 0.0371, 0.2015, 0.9188], ["Al", 0.3691, 0.183, 0.8973], ["Si", 0.6591, 0.8461, 0.8997], ["Si", 0.5109, 0.5229, 0.6621], ["Si", 0.4035, 0.8293, 0.8002], ["Si", 0.092, 0.8999, 0.7435], ["O", 0.7626, 0.9918, 0.9189], ["O", 0.9582, 0.5279, 0.9142], ["O", 0.9423, 0.6414, 0.8043], ["O", 0.4815, 0.4998, 0.6279], ["O", 0.8335, 0.6607, 0.6267], ["O", 0.2874, 0.2564, 0.7288], ["O", 0.9012, 0.5656, 0.6736], ["O", 0.6604, 0.721, 0.9194], ["O", 0.5037, 0.5126, 0.8804], ["O", 0.0421, 0.8075, 0.886], ["Al", 0.1527, 0.5811, 0.9353], ["O", 0.5204, 0.5278, 0.9639], ["O", 0.5176, 0.8701, 0.9087], ["O", 0.618, 0.1727, 0.6749], ["O", 0.766, 0.7042, 0.7635], ["O", 0.8628, 0.1682, 0.6301], ["O", 0.1968, 0.8633, 0.9652], ["O", 0.6418, 0.6308, 0.8191], ["O", 0.7043, 0.378, 0.629], ["O", 0.692, 0.8509, 0.6261], ["O", 0.4227, 0.9876, 0.7907], ["O", 0.2591, 0.9383, 0.7426], ["Si", 0.1229, 0.1686, 0.7162], ["O", 0.0535, 0.6058, 0.8531], ["Si", 0.5155, 0.0225, 0.6603], ["O", 0.6985, 0.8523, 0.867], ["Si", 0.6577, 0.6077, 0.9424], ["O", 0.13, 0.1205, 0.8194], ["O", 0.6425, 0.8427, 0.9665], ["O", 0.3208, 0.8878, 0.8678], ["O", 0.1737, 0.7096, 0.6793], ["O", 0.5424, 0.5154, 0.7295], ["Si", 0.8848, 0.4177, 0.741], ["Al", 0.3284, 0.4926, 0.8793], ["Al", 0.8335, 0.4827, 0.9426], ["O", 0.2112, 0.3597, 0.8548], ["O", 0.5235, 0.8985, 0.6782], ["O", 0.2375, 0.0843, 0.8715], ["O", 0.9788, 0.4195, 0.7678], ["O", 0.3417, 0.9575, 0.6589], ["O", 0.5435, 0.2876, 0.8841], ["Si", 0.6078, 0.82, 0.6906], ["O", 0.0237, 0.5276, 0.7182], ["O", 0.2375, 0.7214, 0.8104], ["Si", 0.05, 0.955, 0.8111], ["O", 0.572, 0.7801, 0.7239], ["Si", 0.7789, 0.5258, 0.6491], ["Si", 0.1954, 0.3186, 0.9289], ["Si", 0.6762, 0.5416, 0.7512], ["O", 0.0031, 0.0197, 0.629], ["O", 0.1828, 0.3309, 0.9642], ["O", 0.774, 0.5519, 0.8703], ["O", 0.8073, 0.6483, 0.963]]}, "structure_after_r2scan": {"lattice_angstrom": [[9.228, 5.328, 0.0], [-9.228, 5.328, 0.0], [0.0, 0.0, 46.251]], "sites_fractional": [["Si", 0.0016, 0.4993, 0.591], ["Si", 0.1616, 0.83, 0.5921], ["Si", 0.0006, 0.0022, 0.5921], ["Si", 0.1683, 0.3316, 0.5911], ["Si", 0.3309, 0.6767, 0.5942], ["Si", 0.3331, 0.1666, 0.5937], ["Si", 0.4979, 0.5005, 0.5929], ["Si", 0.6692, 0.8338, 0.5919], ["Si", 0.5086, 0.0036, 0.5926], ["Si", 0.6747, 0.3417, 0.5936], ["Si", 0.834, 0.6659, 0.5918], ["Si", 0.8364, 0.166, 0.5928], ["C", 0.1657, 0.6675, 0.5781], ["C", 0.3353, 0.9994, 0.5808], ["C", 0.1682, 0.166, 0.5782], ["C", 0.3325, 0.5052, 0.5805], ["C", 0.5015, 0.8341, 0.5792], ["C", 0.5019, 0.334, 0.5803], ["C", 0.666, 0.665, 0.5791], ["C", 0.8351, 0.0016, 0.5783], ["C", 0.6725, 0.173, 0.5798], ["C", 0.8369, 0.5026, 0.5779], ["C", 0.9988, 0.8355, 0.5792], ["C", 0.0013, 0.3314, 0.5783], ["Si", 0.1667, 0.6667, 0.5378], ["Si", 0.3338, 0.9998, 0.5389], ["Si", 0.1666, 0.1661, 0.5378], ["Si", 0.3331, 0.5017, 0.5387], ["Si", 0.4996, 0.8328, 0.5384], ["Si", 0.5005, 0.3332, 0.5388], ["Si", 0.6662, 0.6659, 0.5382], ["Si", 0.8339, 0.0007, 0.5379], ["Si", 0.6682, 0.1683, 0.5385], ["Si", 0.8337, 0.5002, 0.5377], ["Si", 0.9996, 0.8337, 0.5381], ["Si", 0.9997, 0.3323, 0.5378], ["C", 0.1667, 0.5, 0.5246], ["C", 0.3333, 0.8333, 0.5246], ["C", 0.1667, 1.0, 0.5246], ["C", 0.3333, 0.3333, 0.5246], ["C", 0.5, 0.6667, 0.5246], ["C", 0.5, 0.1667, 0.5246], ["C", 0.6667, 0.5, 0.5246], ["C", 0.8333, 0.8333, 0.5246], ["C", 0.6667, 1.0, 0.5246], ["C", 0.8333, 0.3333, 0.5246], ["C", 0.0, 0.6667, 0.5246], ["C", 0.0, 0.1667, 0.5246], ["Si", 0.1667, 0.5, 0.4836], ["Si", 0.3333, 0.8333, 0.4836], ["Si", 0.1667, 1.0, 0.4836], ["Si", 0.3333, 0.3333, 0.4836], ["Si", 0.5, 0.6667, 0.4836], ["Si", 0.5, 0.1667, 0.4836], ["Si", 0.6667, 0.5, 0.4836], ["Si", 0.8333, 0.8333, 0.4836], ["Si", 0.6667, 1.0, 0.4836], ["Si", 0.8333, 0.3333, 0.4836], ["Si", 0.0, 0.6667, 0.4836], ["Si", 0.0, 0.1667, 0.4836], ["C", 0.1667, 0.6667, 0.47], ["C", 0.3333, 0.0, 0.47], ["C", 0.1667, 0.1667, 0.47], ["C", 0.3333, 0.5, 0.47], ["C", 0.5, 0.8333, 0.47], ["C", 0.5, 0.3333, 0.47], ["C", 0.6667, 0.6667, 0.47], ["C", 0.8333, 0.0, 0.47], ["C", 0.6667, 0.1667, 0.47], ["C", 0.8333, 0.5, 0.47], ["C", 0.0, 0.8333, 0.47], ["C", 0.0, 0.3333, 0.47], ["Si", 0.1667, 0.6667, 0.4292], ["Si", 0.3333, 0.0, 0.4292], ["Si", 0.1667, 0.1667, 0.4292], ["Si", 0.3333, 0.5, 0.4292], ["Si", 0.5, 0.8333, 0.4292], ["Si", 0.5, 0.3333, 0.4292], ["Si", 0.6667, 0.6667, 0.4292], ["Si", 0.8333, 0.0, 0.4292], ["Si", 0.6667, 0.1667, 0.4292], ["Si", 0.8333, 0.5, 0.4292], ["Si", 0.0, 0.8333, 0.4292], ["Si", 0.0, 0.3333, 0.4292], ["C", 1.0, 0.5, 0.4157], ["C", 0.1667, 0.8333, 0.4157], ["C", 0.0, 0.0, 0.4157], ["C", 0.1667, 0.3333, 0.4157], ["C", 0.3333, 0.6667, 0.4157], ["C", 0.3333, 0.1667, 0.4157], ["C", 0.5, 0.5, 0.4157], ["C", 0.6667, 0.8333, 0.4157], ["C", 0.5, 1.0, 0.4157], ["C", 0.6667, 0.3333, 0.4157], ["C", 0.8333, 0.6667, 0.4157], ["C", 0.8333, 0.1667, 0.4157], ["Si", 1.0, 0.5, 0.3748], ["Si", 0.1667, 0.8333, 0.3748], ["Si", 0.0, 0.0, 0.3748], ["Si", 0.1667, 0.3333, 0.3748], ["Si", 0.3333, 0.6667, 0.3748], ["Si", 0.3333, 0.1667, 0.3748], ["Si", 0.5, 0.5, 0.3748], ["Si", 0.6667, 0.8333, 0.3748], ["Si", 0.5, 1.0, 0.3748], ["Si", 0.6667, 0.3333, 0.3748], ["Si", 0.8333, 0.6667, 0.3748], ["Si", 0.8333, 0.1667, 0.3748], ["C", 0.1667, 0.6667, 0.3611], ["C", 0.3333, 0.0, 0.3611], ["C", 0.1667, 0.1667, 0.3611], ["C", 0.3333, 0.5, 0.3611], ["C", 0.5, 0.8333, 0.3611], ["C", 0.5, 0.3333, 0.3611], ["C", 0.6667, 0.6667, 0.3611], ["C", 0.8333, 0.0, 0.3611], ["C", 0.6667, 0.1667, 0.3611], ["C", 0.8333, 0.5, 0.3611], ["C", 0.0, 0.8333, 0.3611], ["C", 0.0, 0.3333, 0.3611], ["H", 0.1667, 0.6667, 0.338], ["H", 0.3333, 0.0, 0.338], ["H", 0.1667, 0.1667, 0.338], ["H", 0.3333, 0.5, 0.338], ["H", 0.5, 0.8333, 0.338], ["H", 0.5, 0.3333, 0.338], ["H", 0.6667, 0.6667, 0.338], ["H", 0.8333, 0.0, 0.338], ["H", 0.6667, 0.1667, 0.338], ["H", 0.8333, 0.5, 0.338], ["H", 0.0, 0.8333, 0.338], ["H", 0.0, 0.3333, 0.338], ["Si", 0.0002, 0.5013, 0.0001], ["Si", 0.1684, 0.8341, 0.0005], ["Si", 0.9951, 0.9974, 0.9995], ["Si", 0.1695, 0.3304, 0.999], ["Si", 0.323, 0.6589, 0.9983], ["Si", 0.334, 0.1646, 0.0015], ["Si", 0.501, 0.5021, 0.9995], ["Si", 0.66, 0.833, 0.001], ["Si", 0.4962, 0.9963, 0.0025], ["Si", 0.6706, 0.3326, 0.999], ["Si", 0.8292, 0.6639, 0.0], ["Si", 0.8271, 0.1594, 0.9994], ["C", 0.1638, 0.6662, 0.014], ["C", 0.3327, 0.9987, 0.0153], ["C", 0.1653, 0.1634, 0.0133], ["C", 0.333, 0.498, 0.0129], ["C", 0.4915, 0.8279, 0.0139], ["C", 0.5021, 0.3346, 0.0124], ["C", 0.6661, 0.6678, 0.0135], ["C", 0.8303, 0.9977, 0.0143], ["C", 0.6644, 0.164, 0.0134], ["C", 0.8332, 0.5002, 0.0137], ["C", 0.9981, 0.831, 0.0121], ["C", 0.9985, 0.3302, 0.0114], ["Si", 0.1663, 0.6668, 0.0544], ["Si", 0.3332, 0.9993, 0.0553], ["Si", 0.1662, 0.1662, 0.0542], ["Si", 0.3334, 0.4997, 0.0539], ["Si", 0.4977, 0.8317, 0.0545], ["Si", 0.5006, 0.3339, 0.0539], ["Si", 0.6667, 0.667, 0.0544], ["Si", 0.8329, 0.9998, 0.0545], ["Si", 0.6665, 0.1662, 0.0545], ["Si", 0.8334, 0.5004, 0.0544], ["Si", 0.9994, 0.8324, 0.054], ["Si", 0.9997, 0.3323, 0.0536], ["C", 0.1667, 0.5, 0.0679], ["C", 0.3333, 0.8333, 0.0679], ["C", 0.1667, 1.0, 0.0679], ["C", 0.3333, 0.3333, 0.0679], ["C", 0.5, 0.6667, 0.0679], ["C", 0.5, 0.1667, 0.0679], ["C", 0.6667, 0.5, 0.0679], ["C", 0.8333, 0.8333, 0.0679], ["C", 0.6667, 1.0, 0.0679], ["C", 0.8333, 0.3333, 0.0679], ["C", 0.0, 0.6667, 0.0679], ["C", 0.0, 0.1667, 0.0679], ["Si", 0.1667, 0.5, 0.1089], ["Si", 0.3333, 0.8333, 0.1089], ["Si", 0.1667, 1.0, 0.1089], ["Si", 0.3333, 0.3333, 0.1089], ["Si", 0.5, 0.6667, 0.1089], ["Si", 0.5, 0.1667, 0.1089], ["Si", 0.6667, 0.5, 0.1089], ["Si", 0.8333, 0.8333, 0.1089], ["Si", 0.6667, 1.0, 0.1089], ["Si", 0.8333, 0.3333, 0.1089], ["Si", 0.0, 0.6667, 0.1089], ["Si", 0.0, 0.1667, 0.1089], ["C", 0.1667, 0.6667, 0.1225], ["C", 0.3333, 0.0, 0.1225], ["C", 0.1667, 0.1667, 0.1225], ["C", 0.3333, 0.5, 0.1225], ["C", 0.5, 0.8333, 0.1225], ["C", 0.5, 0.3333, 0.1225], ["C", 0.6667, 0.6667, 0.1225], ["C", 0.8333, 0.0, 0.1225], ["C", 0.6667, 0.1667, 0.1225], ["C", 0.8333, 0.5, 0.1225], ["C", 0.0, 0.8333, 0.1225], ["C", 0.0, 0.3333, 0.1225], ["Si", 0.1667, 0.6667, 0.1633], ["Si", 0.3333, 0.0, 0.1633], ["Si", 0.1667, 0.1667, 0.1633], ["Si", 0.3333, 0.5, 0.1633], ["Si", 0.5, 0.8333, 0.1633], ["Si", 0.5, 0.3333, 0.1633], ["Si", 0.6667, 0.6667, 0.1633], ["Si", 0.8333, 0.0, 0.1633], ["Si", 0.6667, 0.1667, 0.1633], ["Si", 0.8333, 0.5, 0.1633], ["Si", 0.0, 0.8333, 0.1633], ["Si", 0.0, 0.3333, 0.1633], ["C", 1.0, 0.5, 0.1768], ["C", 0.1667, 0.8333, 0.1768], ["C", 0.0, 0.0, 0.1768], ["C", 0.1667, 0.3333, 0.1768], ["C", 0.3333, 0.6667, 0.1768], ["C", 0.3333, 0.1667, 0.1768], ["C", 0.5, 0.5, 0.1768], ["C", 0.6667, 0.8333, 0.1768], ["C", 0.5, 1.0, 0.1768], ["C", 0.6667, 0.3333, 0.1768], ["C", 0.8333, 0.6667, 0.1768], ["C", 0.8333, 0.1667, 0.1768], ["Si", 1.0, 0.5, 0.2178], ["Si", 0.1667, 0.8333, 0.2178], ["Si", 0.0, 0.0, 0.2178], ["Si", 0.1667, 0.3333, 0.2178], ["Si", 0.3333, 0.6667, 0.2178], ["Si", 0.3333, 0.1667, 0.2178], ["Si", 0.5, 0.5, 0.2178], ["Si", 0.6667, 0.8333, 0.2178], ["Si", 0.5, 1.0, 0.2178], ["Si", 0.6667, 0.3333, 0.2178], ["Si", 0.8333, 0.6667, 0.2178], ["Si", 0.8333, 0.1667, 0.2178], ["C", 0.1667, 0.6667, 0.2314], ["C", 0.3333, 0.0, 0.2314], ["C", 0.1667, 0.1667, 0.2314], ["C", 0.3333, 0.5, 0.2314], ["C", 0.5, 0.8333, 0.2314], ["C", 0.5, 0.3333, 0.2314], ["C", 0.6667, 0.6667, 0.2314], ["C", 0.8333, 0.0, 0.2314], ["C", 0.6667, 0.1667, 0.2314], ["C", 0.8333, 0.5, 0.2314], ["C", 0.0, 0.8333, 0.2314], ["C", 0.0, 0.3333, 0.2314], ["H", 0.1667, 0.6667, 0.2545], ["H", 0.3333, 0.0, 0.2545], ["H", 0.1667, 0.1667, 0.2545], ["H", 0.3333, 0.5, 0.2545], ["H", 0.5, 0.8333, 0.2545], ["H", 0.5, 0.3333, 0.2545], ["H", 0.6667, 0.6667, 0.2545], ["H", 0.8333, 0.0, 0.2545], ["H", 0.6667, 0.1667, 0.2545], ["H", 0.8333, 0.5, 0.2545], ["H", 0.0, 0.8333, 0.2545], ["H", 0.0, 0.3333, 0.2545], ["O", 0.1363, 0.8045, 0.627], ["Si", 0.2451, 0.7874, 0.6492], ["O", 0.6807, 0.4885, 0.922], ["O", 0.5992, 0.4247, 0.7807], ["O", 0.802, 0.1273, 0.9636], ["O", 0.392, 0.3439, 0.8181], ["Al", 0.0124, 0.3418, 0.6426], ["O", 0.225, 0.4661, 0.915], ["O", 0.1224, 0.8586, 0.832], ["O", 0.9805, 0.9959, 0.9648], ["Al", 0.6717, 0.7864, 0.832], ["Si", 0.6214, 0.4524, 0.8856], ["O", 0.29, 0.6369, 0.9644], ["O", 0.162, 0.3319, 0.7967], ["O", 0.4464, 0.5609, 0.7798], ["Al", 0.6303, 0.1732, 0.7125], ["Al", 0.8287, 0.9817, 0.6462], ["O", 0.5483, 0.0148, 0.6264], ["Al", 0.6226, 0.9649, 0.9453], ["O", 0.5428, 0.2708, 0.7133], ["Si", 0.1856, 0.9074, 0.8685], ["O", 0.3936, 0.3777, 0.6812], ["O", 0.3616, 0.0339, 0.9184], ["O", 0.3183, 0.7099, 0.6293], ["O", 0.3178, 0.2842, 0.9166], ["O", 0.0011, 0.4806, 0.6258], ["O", 0.1527, 0.3105, 0.6271], ["O", 0.8695, 0.8484, 0.8177], ["O", 0.0699, 0.2594, 0.7301], ["O", 0.054, 0.0002, 0.7316], ["Si", 0.2188, 0.283, 0.8242], ["O", 0.7958, 0.483, 0.7417], ["O", 0.3117, 0.1668, 0.6283], ["O", 0.774, 0.9197, 0.681], ["O", 0.0142, 0.7485, 0.7205], ["O", 0.5221, 0.658, 0.673], ["O", 0.2358, 0.7279, 0.9146], ["Si", 0.4473, 0.3428, 0.7123], ["O", 0.372, 0.6593, 0.8721], ["Al", 0.9136, 0.0749, 0.9415], ["Al", 0.8116, 0.6724, 0.8], ["O", 0.1164, 0.1357, 0.6818], ["O", 0.5358, 0.0277, 0.7355], ["O", 0.0584, 0.8874, 0.7789], ["Al", 0.4434, 0.6464, 0.7476], ["O", 0.4863, 0.9945, 0.9644], ["Si", 0.4084, 0.9386, 0.7566], ["O", 0.085, 0.3811, 0.6754], ["O", 0.2634, 0.5121, 0.7368], ["O", 0.6587, 0.5153, 0.6695], ["Si", 0.0245, 0.6394, 0.6973], ["Si", 0.5061, 0.4799, 0.7997], ["O", 0.9994, 0.5129, 0.9644], ["Al", 0.9542, 0.6085, 0.8822], ["Si", 0.3529, 0.7763, 0.89], ["Si", 0.085, 0.6766, 0.8243], ["O", 0.3433, 0.1442, 0.9667], ["O", 0.3986, 0.7761, 0.7647], ["Al", 0.1313, 0.4274, 0.7094], ["O", 0.7009, 0.3399, 0.9647], ["Al", 0.1699, 0.1664, 0.6463], ["O", 0.804, 0.2545, 0.7258], ["O", 0.539, 0.816, 0.8166], ["Al", 0.1323, 0.3784, 0.764], ["Si", 0.3361, 0.0033, 0.9514], ["O", 0.0369, 0.1924, 0.9183], ["Al", 0.3687, 0.1756, 0.897], ["Si", 0.6592, 0.8385, 0.8999], ["Si", 0.5123, 0.5144, 0.6619], ["Si", 0.4044, 0.8133, 0.801], ["Si", 0.0923, 0.8832, 0.744], ["O", 0.7619, 0.9856, 0.9188], ["O", 0.9576, 0.5196, 0.9145], ["O", 0.9431, 0.6248, 0.8049], ["O", 0.4814, 0.4935, 0.6278], ["O", 0.8347, 0.6547, 0.627], ["O", 0.2954, 0.2397, 0.7283], ["O", 0.8992, 0.5517, 0.6741], ["O", 0.661, 0.7143, 0.9198], ["O", 0.5055, 0.5049, 0.8803], ["O", 0.0442, 0.7992, 0.8861], ["Al", 0.1526, 0.5748, 0.9357], ["O", 0.5202, 0.5217, 0.9639], ["O", 0.5166, 0.8607, 0.9088], ["O", 0.6345, 0.1549, 0.6753], ["O", 0.7654, 0.6855, 0.7644], ["O", 0.861, 0.1645, 0.6299], ["O", 0.1974, 0.8597, 0.9652], ["O", 0.6396, 0.612, 0.8195], ["O", 0.7033, 0.371, 0.6289], ["O", 0.692, 0.8472, 0.6261], ["O", 0.4238, 0.972, 0.7918], ["O", 0.2577, 0.9171, 0.7439], ["Si", 0.1296, 0.1553, 0.7163], ["O", 0.0553, 0.5941, 0.8539], ["Si", 0.5163, 0.0102, 0.6608], ["O", 0.7005, 0.8416, 0.8674], ["Si", 0.6575, 0.6002, 0.9425], ["O", 0.1256, 0.1036, 0.8202], ["O", 0.6407, 0.8388, 0.9665], ["O", 0.323, 0.8775, 0.8677], ["O", 0.1723, 0.7018, 0.679], ["O", 0.5466, 0.4986, 0.7295], ["Si", 0.89, 0.4043, 0.7416], ["Al", 0.3291, 0.4817, 0.8796], ["Al", 0.8344, 0.4785, 0.943], ["O", 0.2137, 0.348, 0.855], ["O", 0.5119, 0.8793, 0.6787], ["O", 0.2409, 0.0746, 0.8709], ["O", 0.9883, 0.4102, 0.7679], ["O", 0.3438, 0.954, 0.6602], ["O", 0.5443, 0.2801, 0.8846], ["Si", 0.6061, 0.81, 0.6908], ["O", 0.0256, 0.5136, 0.7179], ["O", 0.2376, 0.7045, 0.8108], ["Si", 0.0477, 0.9387, 0.8115], ["O", 0.5741, 0.7668, 0.7241], ["Si", 0.7806, 0.5183, 0.6491], ["Si", 0.1939, 0.3108, 0.9289], ["Si", 0.6773, 0.5237, 0.7519], ["O", 0.0009, 0.0163, 0.629], ["O", 0.1804, 0.3245, 0.9641], ["O", 0.7758, 0.5435, 0.8703], ["O", 0.807, 0.6421, 0.963]]}, "definitions": "The barrier for holes is the channel's valence edge less the insulator's, and that for electrons is the insulator's conduction edge less the channel's. By our own rule, the glass's valence edge passes over one filled level for every 20 anions, which in oxides usually puts it 0.2 to 0.7 eV under the highest, and with nitrogen can put it further. Its conduction edge passes over up to as many empty levels that are spread over fewer than ten atoms.", "run_times": ["r²SCAN and HSE06 on the channel's crystal (8 atoms): 8 s on 16 vCPUs (Intel Xeon).", "melt, quench and vibrations of the glass with PET-MAD, 6 runs (112 atoms): 2,626 to 3,510 s each on 4 vCPUs (AMD EPYC).", "r²SCAN relaxation of the glass in the DFT code, 6 runs (112 atoms): 91 to 248 s each on 16 vCPUs (AMD EPYC, Intel Xeon).", "levels of the glass in the DFT code, once with HSE06 and twice with dielectric-dependent PBE0, 6 runs (112 atoms): 170 to 353 s each on 16 vCPUs (AMD EPYC, Intel Xeon).", "melt and quench of the insulator on the channel with PET-MAD, 10 runs (292 atoms): 767 to 2,076 s each on 16 vCPUs (AMD EPYC, Intel Xeon).", "r²SCAN relaxation of the stack in the DFT code, 10 runs (388 atoms): 152 to 309 s each on 16 vCPUs (AMD EPYC)."]}